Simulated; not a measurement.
{"formula": "Tl2LaPuSe4", "space_group": "P2/m", "property": "electric field gradients and quadrupole couplings", "method": {"name": "r²SCAN+rVV10", "program": "dft", "known_error": "In our tests on 74 crystals, none a known magnet or with a U, 83 quadrupole couplings lay typically 10% from the measured ones, but small ones can be far off, and in four salts with nearly degenerate d orbitals Fe's Mössbauer splittings were mostly 1.6 to 3 times too large."}, "notes": ["The gradients are for atoms at rest. Vzz is the tensor's principal value of largest size. A coupling is the size of eQVzz/h, for the isotope's tabulated quadrupole moment Q (Stone, IAEA, INDC(NDS)-0833, 2021). A site's number counts its element's sites in the structure's order.", "Spin–orbit coupling is left out, which can move the gradients at and beside Tl and Pu. In our tests it moved some heavy elements' by next to nothing, and Bi's in Bi₂Se₃ by over half.", "We haven't compared a gradient at Tl1 and Tl2 with measurement, so the known error doesn't cover it.", "The gradients are those of the magnetic state, whose order, uneven filling of the orbitals or slight distortion can give a site a gradient or an asymmetry that the structure's symmetry forbids. Where it makes a site's atoms differ, the largest is given. An NQR line leaves out the hyperfine field of that order, which would split it.", "The remaining notes are on the crystal's structure and ground state.", "A partly filled 5f shell has several states in r²SCAN, and a calculation can end in one that is up to 0.1 eV per atom above the lowest, with another gap and another ranking of the magnetic orders.", "r²SCAN puts the filled 5f levels of plutonium too high and the empty ones too low, so the real gap may be much wider than r²SCAN's.", "r²SCAN+rVV10 can choose the wrong magnetic order, or give one to a crystal that really has none."], "caution": "Some of these results are doubtful; see the notes after them.", "values": {"sites": {"Tl1": {"Vzz_1e21_V_per_m2": -4.51, "asymmetry": 0.09}, "Tl2": {"Vzz_1e21_V_per_m2": -4.53, "asymmetry": 0.01}, "La": {"Vzz_1e21_V_per_m2": 4.22, "asymmetry": 0.27, "Vzz_axis": "at 61° to its shortest bond (to Se)", "isotope": "139La", "quadrupole_coupling_size_MHz": 21.0, "highest_NQR_line_MHz": 4.47}, "Pu": {"Vzz_1e21_V_per_m2": null}, "Se1": {"Vzz_1e21_V_per_m2": 3.38, "asymmetry": 0.09}, "Se2": {"Vzz_1e21_V_per_m2": 3.45, "asymmetry": 0.89}}}, "structure": {"cell": {"a": 7.507, "b": 4.315, "c": 8.002, "beta": 108.16}, "sites": [["Tl", "1a", 0, 0, 0], ["Tl", "1e", 0.5, 0.5, 0], ["La", "1f", 0, 0.5, 0.5], ["Pu", "1g", 0.5, 0, 0.5], ["Se", "2m", 0.2439, 0, 0.7135], ["Se", "2n", 0.2696, 0.5, 0.2901]], "relaxed_in": "r²SCAN+rVV10", "starting_structure": "a calculated one from the Alexandria database"}, "ground_state": {"method": "r²SCAN+rVV10", "program": "dft", "energy_above_hull_meV_per_atom": 1, "magnetic_order": "antiferromagnetic"}, "notes_on_the_results": {"notes": ["In 10²¹ V/m², Vzz comes out as +8.64 (asymmetry 0.48) at Pu. That isn't given as a value, since the f shell may be partly filled, and this calculation can't be relied on for which of its orbitals are filled.", "Where the asymmetry is near 1, Vzz's sign and axis say little.", "The remaining notes are on the crystal's structure and ground state.", "The ground state's moments on plutonium are the spins alone, without the orbital moments that spin–orbit coupling brings. The real moments on plutonium, and their order, may be quite different, or they may vanish."]}, "run_times": {"this_property": ["r²SCAN+rVV10 single point with electric field gradients (16 atoms, 80 k-points, spin-polarised): 3.8 min on 16 vCPUs (Intel Xeon)."]}}